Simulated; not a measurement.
{"material": "a (001) superlattice of perovskite SrTiO₃ and LaScO₃, with 1 and 1 planes of cations in turn, stress-free", "wanted": "its permittivity, soft modes and gap, as a capacitor's dielectric", "series": ["a (001) superlattice of perovskite SrTiO₃ and another oxide, with 1 and 1 planes of cations in turn, stress-free: that oxide changes", "a (hkl) superlattice of perovskite SrTiO₃ and LaScO₃, with 1 and 1 planes of cations in turn, stress-free: the layers' plane changes"], "method": "Plane-wave PAW DFT in VASP 6.6.1 (a patched build, r10), at 0 K and without spin, in a neutral periodic cell, Sr₄La₄Ti₄Sc₄O₂₄. It has a cutoff of 600 eV, mostly the GW potentials, a correction for Pulay stress, and 8 k-points, moved a quarter of a step off Γ. The learned potential PET-MAD searched for distortions from 34 shaken starts, and PBEsol relaxed its lowest 3 minima and went on from the lowest. Each functional relaxed the atoms and the lattice itself, and went on downhill wherever a vibration at Γ was unstable, alone or with a strain, whose stiffness was taken from the learned potential. So only distortions with this cell's period were tried. Force constants are by central differences: along all 117 directions in PBEsol, and along the soft and polar ones (19 in r²SCAN+rVV10 and 18 in the LDA) in the others, with PBEsol's between the rest. Optical permittivities and Born charges are by perturbation theory, which VASP doesn't have for meta-GGAs. So each permittivity that is labelled r²SCAN+rVV10 has that functional's structure and forces, but PBEsol's optical part and Born charges on that structure. For fields of 1 MV/cm, the atoms are relaxed at fixed strain under the field's forces on their zero-field Born charges, with the symmetry that the field leaves. Gaps are on a finer mesh through Γ. A hybrid's is for the r²SCAN+rVV10 structure, as PBEsol's gap there plus the hybrid's change from it on a coarse mesh. The dielectric-dependent hybrid is PBE0 with its share of exact exchange set to 1 over PBEsol's mean optical permittivity there.", "definitions": "Permittivities are relative and at fixed strain, for one domain with classical ions at 0 K, and have no part from moving walls, hopping defects or carriers. a, b and c are the conventional axes of the ideal perovskite structure, as this cell deforms them. Where it shears them, values along a, b and c are along the three perpendicular directions that lie nearest to them. A mean is a third of the trace. A numerical range is for every force constant being 0.1 eV/Å² stiffer or softer, and a permittivity is given as over a value where a direction that carries a dipole is too flat to resolve. The permittivity between two fields is the change in electric displacement over the change in field, each applied to the relaxed cell. An axis's soft mode is the lowest transverse vibration that gives at least a tenth of the ions' permittivity along it, or else the one that gives most. Where several give about a tenth, a slight change in the forces can change which that is. A negative frequency is an imaginary one. A polar distortion is one that allows a polarisation which the ions on their ideal sites wouldn't, and may be only a dopant's off-centring. Shifts are from the nearest ideal sites, less the anions' mean shift. Their polarisation has no part from the electrons, and includes that of the atoms that move around a dopant or vacancy, which isn't ferroelectricity. Space groups hold within 0.012 Å, and coordinations are Hoppe's effective ones. A cell's framework is the bonds of the cations on Ti's sites, up to 1.3 times each one's mean length. The cell counts as its phase while it keeps most of the ideal framework's bonds, gains few others, and keeps roughly its shape, so it may be tilted, distorted, or rebuilt around a dopant.", "known_errors": ["Against measurements, where the first method is judged by marks that were set beforehand. In these checks alone, a cell with any polar distortion counts as having a 1/ε of 0, since none of the measured crystals is ferroelectric.", "1/ε of titanates and KTaO₃ at room temperature, in r²SCAN+rVV10, PBEsol and the LDA: 5 values are off by a mean 46%, 61% and 32%, or with signs −43%, −61% and −12% (mark 20%). That misses. Scored again afterwards, with each polar cell's own permittivity: 5 values are off by a mean 36%, 42% and 32%, or with signs −33%, −41% and −12%.", "1/ε of rutile, titanates and BaZrO₃ under 50 K, in r²SCAN+rVV10, PBEsol and the LDA: 6 values are off by a mean 32%, 49% and 31%, or with signs −27%, −49% and −2.7% (mark 20%). That misses.", "1/ε between undoped oxides or their axes, in r²SCAN+rVV10, PBEsol and the LDA: 20 changes are off by 23%, 24% and 26% of their mean size (mark 50%); the sign is right in 20, 20 and 20 of 20 (mark 80%). That passes. Scored again afterwards, with each polar cell's own permittivity: 20 changes are off by 24%, 26% and 26% of their mean size; the sign is right in 20, 19 and 20 of 20.", "Whether a crystal, alloy or strained film is ferroelectric when cold, in r²SCAN+rVV10, PBEsol and the LDA: it's right in 17, 15 and 17 of 19 (mark 80%). That passes.", "SrTiO₃'s permittivity between ±1 MV/cm at room temperature, from a fit that is probably extrapolated, and which of two directions in rutile a field lowers more, in r²SCAN+rVV10, PBEsol and the LDA: 1 value is off by 39%, 54% and 17%, or with signs 39%, 54% and 17% (mark 30%); the sign is right in 1, 1 and 1 of 1 (mark 100%). That misses.", "Undoped oxides' soft modes at room temperature, in r²SCAN+rVV10, PBEsol and the LDA: 11 values are off by a mean 17%, 27% and 15%, or with signs −14%, −27% and −9% (mark 15%). That misses.", "Undoped oxides' lattice constants at room temperature, in r²SCAN+rVV10, PBEsol and the LDA: 12 values are off by a mean 0.2%, 0.3% and 1.2%, or with signs −0.2%, −0.3% and −1.2% (mark 0.5%). That passes.", "Undoped oxides' optical permittivity, which for the first method is PBEsol's on its structure, in r²SCAN+rVV10, PBEsol and the LDA: 7 values are off by a mean 15%, 16% and 15%, or with signs 15%, 16% and 15% (mark 10%). That misses.", "Undoped oxides' gaps, mostly optical ones, in HSE06, the dielectric-dependent hybrid, r²SCAN+rVV10, PBEsol and the LDA: 18 values are off by a mean 8%, 6%, 29%, 42% and 40%, or with signs −2.6%, 3.0%, −29%, −42% and −40% (mark 10%); 11 changes are off by 38%, 20%, 38%, 48% and 43% of their mean size (mark 50%); the sign is right in 10, 11, 10, 9 and 10 of 11 (mark 80%). That passes.", "No superlattice has a check against measurements.", "Undoped SrTiO₃ is slightly ferroelectric here in r²SCAN+rVV10 and PBEsol, but not in the LDA, so a change that undoes this can raise its permittivity. The real crystal isn't polar even when cold, because of its ions' quantum motion, which is left out here.", "A ferroelectric cell's permittivity is that of one frozen domain. So a dopant or strain that makes it more polar can lower it here, and yet raise it at room temperature, by bringing the Curie point nearer. No such permittivity has a check against measurements.", "A finer k-mesh moved a soft mode's force constant by up to 0.1 eV/Å² in rutile, anatase and SrTiO₃, which is about 3% of a permittivity of 100, and 30% of one of 1,000. Equivalent axes can differ by as much. Four cases were repeated whole on finer meshes, which moved their gaps by under 1%.", "In the first 63 repeats in Quantum ESPRESSO, with other potentials, PBEsol's 1/ε differed by a median 3%. Soft crystals differed more: KTaO₃'s permittivity was about 330 here and 2,500 there, and BaO's 109 and 75.", "The learned potential slightly favours polar forms. Of the first 135 cells that were searched again from another seed, two ended lower, by 1 and 4 meV per formula unit. "], "doubts": ["Some of these results are doubtful; see the notes after them."], "static_permittivity_normal_to_the_layers": {"r²SCAN+rVV10": 36.7, "PBEsol": 39.6, "LDA": 37.5}, "static_permittivity_along_a_b_c": {"r²SCAN+rVV10": [50.0, 50.0, 36.7], "PBEsol": [48.3, 48.3, 39.6], "LDA": [59.2, 59.2, 37.5]}, "mean_static_permittivity": {"r²SCAN+rVV10": 45.5, "PBEsol": 45.4, "LDA": 51.9}, "principal_static_permittivities": {"r²SCAN+rVV10": [32.4, 49.5, 54.7], "PBEsol": [33.8, 50.4, 52.0], "LDA": [34.2, 58.7, 62.9]}, "optical_permittivity_along_a_b_c": {"PBEsol on the r²SCAN+rVV10 structure": [5.37, 5.37, 5.38], "PBEsol": [5.34, 5.34, 5.36], "LDA": [5.45, 5.45, 5.44]}, "normal to the layers": {"static_permittivity's_numerical_range": {"r²SCAN+rVV10": [35.5, 38.4], "PBEsol": [38.0, 41.6], "LDA": [36.2, 39.0]}, "permittivity_between_fields_of_±1_MV_per_cm": {"r²SCAN+rVV10": 36.7, "PBEsol": 39.5, "LDA": 37.4}, "polarisation_gained_in_each_field_uC_per_cm2": {"r²SCAN+rVV10": [3.15, 3.17], "PBEsol": [3.41, 3.41], "LDA": [3.21, 3.23]}, "energy_stored_in_each_field_J_per_cm3": {"r²SCAN+rVV10": [1.56, 1.58], "PBEsol": [1.7, 1.71], "LDA": [1.59, 1.62]}}, "soft_mode_along_a_b_c_per_cm": {"r²SCAN+rVV10": [137, 137, 60], "PBEsol": [118, 118, 61], "LDA": [118, 118, 65]}, "its_share_of_the_ions'_permittivity": {"r²SCAN+rVV10": [0.1, 0.1, 0.11], "PBEsol": [0.1, 0.1, 0.15], "LDA": [0.11, 0.11, 0.13]}, "the_cell's_lowest_and_highest_optical_vibration_per_cm": {"PBEsol": [61, 756]}, "gap_eV": {"r²SCAN+rVV10": 2.64, "PBEsol": 2.35, "LDA": 2.12, "HSE06": 3.8, "dielectric-dependent hybrid": 3.96}, "dielectric-dependent_hybrid's_share_of_exact_exchange": 0.186, "space_group": {"r²SCAN+rVV10": "Pc, with a polar distortion", "PBEsol": "Pc, with a polar distortion", "LDA": "Pc, with a polar distortion"}, "a_b_c_A": {"r²SCAN+rVV10": [3.982, 3.982, 3.97], "PBEsol": [3.974, 3.974, 3.959], "LDA": [3.931, 3.931, 3.928]}, "angles_deg": {"r²SCAN+rVV10": [90.1, 89.9, 90.0], "PBEsol": [90.0, 90.0, 90.2], "LDA": [90.1, 89.9, 90.0]}, "volume_per_formula_unit_A3": {"r²SCAN+rVV10": 62.96, "PBEsol": 62.51, "LDA": 60.71}, "mean_polar_shift_of_Ti_along_a_b_c_A": {"r²SCAN+rVV10": [-0.106, 0.106, 0.009], "PBEsol": [-0.116, 0.116, 0.017], "LDA": [-0.091, 0.091, 0.014]}, "polarisation_of_the_ions'_shifts_by_formal_charges_uC_per_cm2": {"r²SCAN+rVV10": 18.4, "PBEsol": 20.6, "LDA": 17.6}, "mean_angle_at_the_anions_that_join_octahedra_deg": {"r²SCAN+rVV10": 158.1, "PBEsol": 156.8, "LDA": 157.3}, "what_explains_them_in_r²SCAN+rVV10": {"by_element": {"Sr": {"mean_bond_A": 2.702, "shortest_bond_A": 2.449, "coordination": 8.7, "largest_shift_A": 0.05, "mean_PBEsol_born_charge_along_a_b_c_e": [2.52, 2.52, 2.84]}, "La": {"mean_bond_A": 2.569, "shortest_bond_A": 2.357, "coordination": 7.9, "largest_shift_A": 0.22, "mean_PBEsol_born_charge_along_a_b_c_e": [4.28, 4.28, 3.86]}, "Ti": {"mean_bond_A": 1.948, "shortest_bond_A": 1.883, "coordination": 5.5, "largest_shift_A": 0.15, "mean_PBEsol_born_charge_along_a_b_c_e": [6.0, 6.0, 5.77]}, "Sc": {"mean_bond_A": 2.071, "shortest_bond_A": 2.025, "coordination": 5.9, "largest_shift_A": 0.07, "mean_PBEsol_born_charge_along_a_b_c_e": [4.17, 4.17, 4.6]}, "O": {"largest_shift_A": 0.52, "mean_PBEsol_born_charge_along_a_b_c_e": [-2.83, -2.83, -2.84]}}, "framework's_bonds": {"ideal": 48, "lost": 0, "new": 0}, "valence_edge": {"over_the_mean_potential_at_the_oxygen_cores_eV": 121.94, "elements'_shares": {"O": 0.94}}, "conduction_edge": {"over_the_mean_potential_at_the_oxygen_cores_eV": 124.58, "elements'_shares": {"Ti": 0.88, "O": 0.09}}}, "changes": {"from": "perovskite SrTiO₃, stress-free", "1000 over the mean static permittivity": {"r²SCAN+rVV10": 20.5, "PBEsol": 18.9, "LDA": 17.8, "methods_agree_on_the_sign": "yes"}, "the gap, in eV": {"r²SCAN+rVV10": 0.26, "PBEsol": 0.23, "LDA": 0.14, "HSE06": 0.31, "dielectric-dependent hybrid": 0.54, "methods_agree_on_the_sign": "yes"}}, "r²SCAN+rVV10_structure": {"cell_A": [[7.965, -0.001, 0.009], [-0.001, 7.965, -0.009], [0.009, -0.009, 7.94]], "fractional_positions": {"Sr": "0.0051 0.9973 0.0042; 0.0027 0.4949 0.0042; 0.5027 0.9949 0.0042; 0.5051 0.4973 0.0042", "La": "0.9840 0.0141 0.5058; 0.9859 0.5160 0.5058; 0.4859 0.0160 0.5058; 0.4840 0.5141 0.5058", "Ti": "0.2387 0.2581 0.2489; 0.2419 0.7613 0.2489; 0.7419 0.2613 0.2489; 0.7387 0.7581 0.2489", "Sc": "0.2484 0.2497 0.7546; 0.2503 0.7516 0.7546; 0.7503 0.2516 0.7546; 0.7484 0.7497 0.7546", "O": "0.2784 0.2780 0.0142; 0.0044 0.2387 0.2247; 0.2613 0.9956 0.2247; 0.2254 0.2072 0.4877; 0.0007 0.1934 0.7671; 0.3066 0.9993 0.7671; 0.2220 0.7216 0.0142; 0.0042 0.7594 0.2895; 0.2406 0.4958 0.2895; 0.2928 0.7746 0.4877; 0.0007 0.7943 0.7033; 0.2057 0.4993 0.7033; 0.7220 0.2216 0.0142; 0.5042 0.2594 0.2895; 0.7406 0.9958 0.2895; 0.7928 0.2746 0.4877; 0.5007 0.2943 0.7033; 0.7057 0.9993 0.7033; 0.7784 0.7780 0.0142; 0.5044 0.7387 0.2247; 0.7613 0.4956 0.2247; 0.7254 0.7072 0.4877; 0.5007 0.6934 0.7671; 0.8066 0.4993 0.7671"}}, "notes_on_the_results": {"doubts": ["In r²SCAN+rVV10, PBEsol and the LDA the cell is polar, so its permittivity may be a frozen ferroelectric's, and far from that at room temperature."]}, "run_times": ["a search with the learned potential PET-MAD, 3 runs (20 to 40 atoms): 70 to 157 s each on 16 vCPUs (AMD EPYC).", "PBEsol relaxation in VASP, 4 runs (40 atoms): 381 to 478 s each on 32 vCPUs (AMD EPYC).", "PBEsol forces on displaced atoms in VASP, 4 runs (40 atoms): 1,888 to 2,074 s each on 32 vCPUs (AMD EPYC, Intel Xeon).", "r²SCAN+rVV10 relaxation in VASP, 2 runs (40 atoms): 1,128 to 1,381 s each on 32 vCPUs (AMD EPYC).", "PBEsol permittivity and Born charges by perturbation theory in VASP, 2 runs (40 atoms): 3,344 to 3,866 s each on 32 vCPUs (AMD EPYC, Intel Xeon).", "r²SCAN+rVV10 forces on displaced atoms in VASP, 4 runs (40 atoms): 932 to 1,485 s each on 32 vCPUs (AMD EPYC, Intel Xeon).", "r²SCAN+rVV10 relaxation under constant forces in VASP, 2 runs (40 atoms): 1,447 to 1,626 s each on 32 vCPUs (AMD EPYC).", "r²SCAN+rVV10 levels on a fine mesh in VASP (40 atoms): 1,290 s on 32 vCPUs (AMD EPYC).", "PBEsol relaxation under constant forces in VASP, 2 runs (40 atoms): 241 to 466 s each on 32 vCPUs (AMD EPYC, Intel Xeon).", "PBEsol levels on a fine mesh in VASP, 2 runs (40 atoms): 381 to 1,040 s each on 32 vCPUs (AMD EPYC, Intel Xeon).", "LDA relaxation in VASP (40 atoms): 458 s on 32 vCPUs (AMD EPYC).", "LDA forces on displaced atoms in VASP (40 atoms): 1,161 s on 32 vCPUs (Intel Xeon).", "LDA permittivity and Born charges by perturbation theory in VASP (40 atoms): 2,859 s on 32 vCPUs (Intel Xeon).", "LDA relaxation under constant forces in VASP, 2 runs (40 atoms): 280 to 408 s each on 32 vCPUs (AMD EPYC, Intel Xeon).", "LDA levels on a fine mesh in VASP (40 atoms): 449 s on 32 vCPUs (Intel Xeon).", "HSE06 single point in VASP, 3 runs (20 to 40 atoms): 371 to 898 s each on 32 vCPUs (AMD EPYC).", "dielectric-dependent hybrid single point in VASP (40 atoms): 976 s on 32 vCPUs (AMD EPYC).", "PBEsol relaxation in VASP, 4 runs (20 atoms): 125 to 726 s each on 16 vCPUs (AMD EPYC).", "PBEsol forces on displaced atoms in VASP, 4 runs (20 atoms): 819 to 1,289 s each on 16 vCPUs (AMD EPYC).", "r²SCAN+rVV10 relaxation in VASP, 3 runs (20 atoms): 293 to 1,237 s each on 16 vCPUs (AMD EPYC, Intel Xeon).", "PBEsol permittivity and Born charges by perturbation theory in VASP, 2 runs (20 atoms): 1,308 to 2,696 s each on 16 vCPUs (AMD EPYC).", "r²SCAN+rVV10 forces on displaced atoms in VASP, 5 runs (20 atoms): 593 to 1,093 s each on 16 vCPUs (AMD EPYC, Intel Xeon).", "LDA relaxation in VASP, 2 runs (20 atoms): 294 to 856 s each on 16 vCPUs (AMD EPYC).", "LDA forces on displaced atoms in VASP, 3 runs (20 atoms): 135 to 513 s each on 16 vCPUs (AMD EPYC).", "PBEsol levels on a fine mesh in VASP, 2 runs (20 atoms): 169 to 176 s each on 16 vCPUs (AMD EPYC)."]}